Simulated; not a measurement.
{"formula": "TiSb2", "space_group": "I4/mcm", "property": "surface energy and work function", "of": {"face": "(1 1 0)", "termination": "half a plane of Sb, with Sb at 1.44 Å beneath it as cut"}, "method": {"name": "r²SCAN on a slab", "program": "dft", "known_error": "In our r²SCAN tests, work functions were 0.2 eV too low on average and up to 0.7 (37 faces of 16 crystals), and five elements' mean surface energies within 21% of measurement; compounds' are untested."}, "notes": ["The surface stress is rough: in our test on one face of a metal, it went from 0.8 to 1.9 N/m with the mesh and the thickness.", "The cut leaves half of one plane on each side, and a face that ends in a whole plane can have very different values.", "The slab is bare and stoichiometric. A learned potential (PET-OMat) chose its cut and starting positions, from which r²SCAN relaxed it. A reconstruction may have been missed, and no other thickness was tried.", "The values leave out spin–orbit coupling."], "caution": "The crystal's structure or ground state is in some doubt; see the notes after the results.", "values": {"surface_energy_J_per_m2": 0.96, "work_function_eV": 4.97, "tensile_surface_stress_averaged_over_directions_N_per_m": 2.0, "outer_atoms_move_out_from_slab_middle_A": {"Sb": -0.04}}, "structure": {"cell": {"a": 6.695, "c": 5.804}, "sites": [["Ti", "4a", 0, 0, 0.25], ["Sb", "8h", 0.1518, 0.6518, 0]], "relaxed_in": "r²SCAN", "starting_structure": "a measured one from the Crystallography Open Database", "slab": {"atoms": 36, "thickness_A": 14.2, "surface_cell": {"a": 5.55, "b": 9.91, "gamma": 93.0}}}, "ground_state": {"method": "r²SCAN", "program": "dft", "energy_above_hull_meV_per_atom": 0, "magnetic_order": "none"}, "notes_on_the_results": {"notes": ["The cut breaks 14.6 Ti–Sb (2.93 Å) and 3.6 Sb–Sb (2.87 Å) bonds per nm², besides 3.6 Sb–Sb (3.45 Å) contacts, for the two new faces together.", "Another cut of this face gives 0.99 J/m², as the mean of its two sides.", "The remaining notes are on the crystal's structure and ground state.", "Learned potentials relaxed some other structures of this formula and put them higher, and DFT didn't calculate them, so one may still be lower."]}, "run_times": {"this_property": ["The learned potential PET-OMat, first guess at the structure, which DFT may not use (6 atoms): 7 s on 4 vCPUs (AMD EPYC).", "The learned potential PET-OMat, screening and relaxations of candidate slabs, 3 runs (at most 112 atoms): from 28 s (1 face) to 2.1 min (14 faces) on 16 vCPUs, summing to 3.1 min.", "r²SCAN relaxation in a fixed cell (18 atoms, 49 k-points, cell with vacuum, 7 steps): 2.8 min on 4 vCPUs (Intel Xeon Platinum 8488C).", "r²SCAN relaxation in a fixed cell, 3 runs (cell with vacuum): from 34 s (24 atoms, 49 k-points, 5 steps) to 54 s (36 atoms, 28 k-points, 6 steps) on 16 vCPUs, summing to 2.2 min.", "r²SCAN single point, 5 runs: from 17 s (18 atoms, 100 k-points, cell with vacuum) to 50 s (36 atoms, 60 k-points, cell with vacuum) on 16 vCPUs (AMD EPYC), summing to 2.9 min.", "r²SCAN single point, 3 runs (6 atoms): from 37 s (1,400 k-points) to 1.9 min (1,500 k-points) on 4 vCPUs, summing to 3.5 min.", "Together these used 2.6 vCPU-hours.", "These runs were for 4 cuts of its faces together."]}}